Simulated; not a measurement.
{"formula": "Ba6In5N", "space_group": "R-3c", "property": "surface energy and work function", "of": {"face": "(1 0 -1 1)", "terminations": ["In, with In at 1.12 Å, Ba at 1.30 Å, BaIn (out of Ba2In) at 1.51 Å and Ba at 1.73 Å beneath it as cut", "Ba (out of Ba2In), with Ba at 0.83 Å and N at 1.78 Å beneath it as cut"]}, "method": {"name": "r²SCAN on a slab", "program": "dft", "known_error": "In our r²SCAN tests on four faces of Fe and Ni, work functions were 0.25 to 1.0 eV too low, and Fe's mean surface energy matched measurement; other magnets' are untested."}, "notes": ["The slab was started in the crystal's magnetic order, and no other was tried at the face.", "The surface stress is rough: in our test on one face of a metal, it went from 0.8 to 1.9 N/m with the mesh and the thickness.", "The cut isn't flat, but goes round some atoms.", "The cut breaks 16.1 Ba–In (3.57 to 3.88 Å) and 0.8 Ba–N (2.78 Å) bonds per nm², for the two new faces together.", "The slab's two sides differ, so its energy and stress are their means, and any pair of numbers is in the order of the terminations.", "The slab is bare and stoichiometric. A learned potential (PET-OMat) chose its cut and starting positions, from which r²SCAN relaxed it, with its middle held. A reconstruction may have been missed, and no other thickness was tried."], "caution": "The crystal's structure or ground state is in some doubt; see the notes after the results.", "structure": {"cell": {"a": 8.276, "c": 44.361}, "sites": [["Ba", "36f", 0.0178, 0.4505, 0.2016], ["In", "12c", 0, 0, 0.1937], ["In", "18e", 0.7858, 0, 0.25], ["N", "6b", 0, 0, 0]], "relaxed_in": "r²SCAN", "starting_structure": "a measured one from the Crystallography Open Database", "slab": {"atoms": 48, "thickness_A": 14.2, "surface_cell": {"a": 8.28, "b": 15.54, "gamma": 105.4}}}, "values": {"mean_surface_energy_J_per_m2": 0.58, "work_function_eV": [2.8, 2.33], "mean_tensile_surface_stress_averaged_over_directions_N_per_m": 0.3, "outer_atoms_move_out_from_slab_middle_A": [{"In": -0.14}, {"Ba": -0.26}]}, "ground_state": {"method": "r²SCAN", "program": "dft", "energy_above_hull_meV_per_atom": 0, "magnetic_order": "ferromagnetic", "kind_of_order_is_decided_in_this_method": false}, "notes_on_the_results": {"notes": ["Another cut of this face gives 0.57 J/m², as the mean of its two sides.", "Another cut of this face gives 0.59 J/m².", "The remaining notes are on the crystal's structure and ground state.", "The magnetic order is undecided, since a rougher run with opposed spins, which are slight within the atomic spheres, ended near or below parallel spins and wasn't followed up. DFT often gives a metal weak moments that the real one lacks, so this one's may not be real."]}, "run_times": {"this_property": ["The learned potential PET-OMat, first guess at the structure, which DFT may not use (24 atoms): 8 s on 4 vCPUs (AMD EPYC).", "The learned potential PET-OMat, screening and relaxations of candidate slabs, 3 runs (at most 96 atoms): from 81 s (1 face) to 8.1 min (14 faces) on 16 vCPUs, summing to 12 min.", "r²SCAN relaxation in a fixed cell, 5 runs (48 atoms, 15 k-points, spin-polarised, cell with vacuum): from 3.7 min to 14 min (both of those: 6 steps) on 16 vCPUs (AMD EPYC), summing to 44 min.", "r²SCAN relaxation in a fixed cell (96 atoms, 9 k-points, spin-polarised, cell with vacuum, 6 steps): 14 min on 32 vCPUs (AMD EPYC).", "r²SCAN single point, 13 runs (spin-polarised): from 3.9 min to 25 min (both of those: 48 atoms, 28 k-points, cell with vacuum) on 16 vCPUs (AMD EPYC), summing to 2.1 h.", "r²SCAN single point (96 atoms, 16 k-points, spin-polarised, cell with vacuum): 38 min on 32 vCPUs (Intel Xeon).", "Together these used 77 vCPU-hours.", "These runs were for 6 cuts of its faces together."]}}